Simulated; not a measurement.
{"formula": "KSr(BH4)3", "space_group": "Pna2_1", "property": "large polarons", "method": {"name": "r²SCAN, by Fröhlich's model and Feynman's solution of it, from the band masses, the Born charges and the vibrations at Γ", "program": "dft", "known_error": "In our tests on six simple semiconductors and halides, the electrons' coupling lay within 20% of the value that follows from measurements in five (listed by Devreese, arXiv:cond-mat/0004497) and was half of it in CuCl (whose measured phonon we took from memory), and holes, edges of d or f bands and compounds of Pb, Bi or Po weren't tested."}, "notes": ["Masses are in electron masses, at the polar phonons' energy from each band edge, and α is the Fröhlich coupling. The model leaves out short-range forces, which can trap a carrier whatever its α.", "Here k is in the reciprocal vectors of the cell that is given.", "The remaining notes are on the crystal's structure and ground state.", "The gap in r²SCAN is typically 20 to 30% too narrow, by our tests."], "caution": "Some of these results are doubtful; see the notes after them.", "structure": {"cell": {"a": 8.133, "b": 8.059, "c": 11.247}, "sites": [["K", "4a", 0.025, 0.0084, -0.0176], ["Sr", "4a", 0.0312, 0.4959, 0.2523], ["B", "4a", 0.0594, 0.3961, 0.5138], ["B", "4a", 0.1522, 0.8282, 0.7066], ["B", "4a", 0.2536, 0.7823, 0.3169], ["H", "4a", 0.0004, 0.7059, 0.0811], ["H", "4a", 0.0509, 0.5163, -0.0248], ["H", "4a", 0.0111, 0.8015, 0.6759], ["H", "4a", 0.2077, 0.7433, 0.2178], ["H", "4a", 0.1811, 0.7066, 0.395], ["H", "4a", 0.1525, 0.9516, 0.7691], ["H", "4a", 0.1329, 0.3231, 0.435], ["H", "4a", 0.1565, 0.483, 0.5687], ["H", "4a", 0.1005, 0.2495, 0.8249], ["H", "4a", 0.2312, 0.9313, 0.3293], ["H", "4a", 0.2627, 0.3525, 0.1186], ["H", "4a", 0.2904, 0.2116, 0.262]], "relaxed_in": "r²SCAN", "starting_structure": "a calculated one from the Materials Project"}, "values": {"electron_frohlich_coupling": 8.51, "electron_polaron_binding_meV": null, "electron_polaron_mass_m_e": null, "hole_frohlich_coupling": 11.3, "hole_polaron_binding_meV": null, "hole_polaron_mass_m_e": null, "mean_longitudinal_polar_phonon_meV": 32}, "ground_state": {"method": "r²SCAN", "program": "dft", "energy_above_hull_meV_per_atom": 0, "magnetic_order": "none"}, "notes_on_the_results": {"notes": ["ε∞ is 2.47 and ε₀ is 6.83, and 1/ε∞ − 1/ε₀, as a mean over directions, is 0.258. The longitudinal polar modes that screen most lie between 13 and 46 meV. One mean stands for them only roughly.", "Electrons, at a point near k = (0.08, 0.17, 0): the conductivity mass is 1.9, and α uses ⟨√m⟩² = 2.2. Summed over the polar modes, α is 8.51, and with a mean phonon of 32 meV the length √(ħ/2mω) is 7.3 Å. The polaron is bound by 336 meV, and its mass is 110. With the band's anisotropy, the coupling adds to the polaron's mass, to first order, as α = 10.35 would in a round band. By direction and band, the masses run from about 0.92 to 5.9 or more, so one mass stands for them only roughly. The polaron's binding and mass count as no value, since so strongly coupled a carrier may well trap itself and hop, which a large polaron's model doesn't describe.", "Holes, at Γ: the conductivity mass is 3.6, and α uses ⟨√m⟩² = 4.0. Summed over the polar modes, α is 11.29, and with a mean phonon of 32 meV the length √(ħ/2mω) is 5.5 Å. The polaron is bound by 522 meV, and its mass is 980. With the band's anisotropy, the coupling adds to the polaron's mass, to first order, as α = 13.61 would in a round band. By direction and band, the masses run from about 1.3 to 6.8 or more, so one mass stands for them only roughly. The polaron's binding and mass count as no value, since so strongly coupled a carrier may well trap itself and hop, which a large polaron's model doesn't describe.", "Each band within 0.12 eV of an edge is calculated out to 0.4 Å⁻¹ from it, and interpolated smoothly between the calculated directions. The conductivity mass is from the carriers' mean squared speed in those bands, by Boltzmann's weights. Their kT is set to two fifths of the phonons' energy, so that a parabolic band's current would be carried at that energy.", "For the coupling and the range of masses, a band is taken as a parabola in each direction, which understates α and the polaron's mass where it flattens further out. Where it doesn't reach the phonons' energy, the parabola is fitted where it comes nearest to that, and is rough. In the coupling, a split-off band counts by its Boltzmann factor at 300 K, or is left out if it's over 0.04 eV away and flat in some direction. A polaron's mass is the conductivity mass times the factor that Feynman's whole solution gives for the ellipsoid that best fits its band.", "The lowest vibration at Γ, at 40 cm⁻¹, is too near zero to tell whether the crystal would distort.", "The remaining notes are on the crystal's structure and ground state.", "The crystal's relaxation moved far from the starting structure."]}, "run_times": {"this_property": ["r²SCAN DFPT Γ-point phonons, permittivity and Born charges with their ground state (68 atoms, 18 k-points, further k-points of its own for the field's response): 3.0 min on 16 vCPUs (AMD EPYC).", "r²SCAN single point with band energies, 6 runs (68 atoms, 18 k-points): from 11 s (bands at 1 k-point) to 58 s (bands at 197 k-points) on 16 vCPUs (AMD EPYC), summing to 2.5 min.", "Together these used 89 vCPU-minutes."]}}